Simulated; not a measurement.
{"formula": "Y2CoAuC", "space_group": "P4/mmm", "property": "phonon-limited electrical resistivity", "method": {"name": "An attempt at harmonic phonons and their coupling to each spin's electrons by linear response in PBEsol, without spin–orbit coupling", "program": "dft", "known_error": "It leaves out magnons and disorder of the spins, and in our tests it gave 0.24 to 0.79 times the measured resistivities of seven magnets that are ordered at 300 K, and Fe's current a polarisation of 21%, against 77% measured in a film (arXiv:2412.20531)."}, "notes": ["It's in PBEsol since we don't run r²SCAN's linear response on magnets.", "The remaining notes are on the crystal's structure and ground state.", "r²SCAN can give a metal moments that are too large, or that the real one lacks, and can choose the wrong order."], "values": {"resistivity_300K_microohm_cm": null}, "structure": {"cell": {"a": 5.004, "c": 3.631}, "sites": [["Y", "2e", 0, 0.5, 0.5], ["Co", "1a", 0, 0, 0], ["Au", "1c", 0.5, 0.5, 0], ["C", "1b", 0, 0, 0.5]], "relaxed_in": "r²SCAN", "starting_structure": "a calculated one from the Open Quantum Materials Database"}, "ground_state": {"method": "r²SCAN", "program": "dft", "energy_above_hull_meV_per_atom": 0, "magnetic_order": "antiferromagnetic"}, "notes_on_the_results": {"notes": ["No value is given. PBEsol loses its moments, so the response would be of another state than the ground state's. Either state may be the real one."]}, "run_times": {"this_property": ["PBEsol single point, 3 runs (10 atoms): from 32 s (64 k-points, spin-polarised) to 36 s (490 k-points, spin-polarised) on 4 vCPUs (Intel Xeon), summing to 1.7 min.", "PBEsol relaxation (10 atoms, 216 k-points, 5 steps): 11 s on 4 vCPUs (Intel Xeon).", "Together these used 7.7 vCPU-minutes."]}}